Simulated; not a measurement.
{"formula": "AgNiSbS3", "space_group": "P2_12_12_1", "property": "orbital make-up of the electronic states", "method": {"name": "r²SCAN, with Löwdin's projections of the states", "program": "our DFT code", "known_error": "In our tests on 61 crystals, our DFT code and VASP agreed within 0.05 eV on a centre and 1 point on a share nine times in ten, but another choice of orbitals often changes a share by 10 to 60% of itself, and typically moves a centre by 0.1 eV, or by 0.3 for an early metal's d and 0.7 for a metal's p."}, "notes": ["Our DFT code projects the states on free atoms' orbitals, made orthogonal by Löwdin's method, and our own script averages over energy, so counts and shares are approximate.", "A shell's centre is the mean energy of the middle 80% of its filled states, over all its element's atoms, and its marks are the means around their 10% and 90% points. Its count includes its share of the bonds, so a formally empty shell has one too.", "Energies are from the valence-band top, and states are counted down to −12 eV, or −17 for Sb 5s, Sb 5p and S 3p. A shell may have gaps between its marks, so its centre is a mean and needn't be a level. Weight in a distant band can pull a mark far out, and the centre too.", "The shares of the highest filled and the lowest empty state are means over any states that are degenerate with them. Those within 0.3 eV can differ, since a flatter band nearby can outweigh that state.", "The rest of the states lies in shells that aren't named, such as most elements' outer s, or in no orbital, as between the atoms. Most metals' empty p shells aren't projected on, so their neighbours' counts and shares take in part of that weight.", "These states are calculated without spin–orbit coupling, which would split Sb 5p.", "The remaining notes are on the crystal's structure and ground state.", "r²SCAN puts Cu's and Ag's filled d levels too high, so such a compound's gap is typically 0.6 to 1.1 eV too narrow, and can close."], "structure": {"cell": {"a": 5.075, "b": 7.727, "c": 13.024}, "sites": [["Ag", "4a", 0.0277, 0.1283, 0.4399], ["Ni", "4a", 0.018, 0.6125, 0.7445], ["Sb", "4a", -0.0054, 0.1524, 0.1333], ["S", "4a", 0.1638, 0.1246, 0.911], ["S", "4a", 0.1952, 0.3563, 0.7097], ["S", "4a", 0.2126, 0.6047, 0.8942]], "relaxed_in": "r²SCAN", "starting_structure": "a calculated one from the Open Quantum Materials Database"}, "values": {"filled_shells": {"Ag 4d": {"electrons_per_atom": 9.8, "centre_eV": -3.54, "lower_mark_eV": -4.9, "upper_mark_eV": -1.7}, "Ni 3d": {"electrons_per_atom": 8.7, "centre_eV": -1.49, "lower_mark_eV": -3.9, "upper_mark_eV": -0.5}, "Sb 5s": {"electrons_per_atom": 1.8, "centre_eV": -8.72, "lower_mark_eV": -14.2, "upper_mark_eV": -2.7}, "Sb 5p": {"electrons_per_atom": 2.5, "centre_eV": null, "lower_mark_eV": null, "upper_mark_eV": -1.3}, "S 3p": {"electrons_per_atom": 4.7, "centre_eV": -3.61, "lower_mark_eV": -6.1, "upper_mark_eV": -0.9}}, "shares_within_0.3_eV_of_the_valence_band_top_percent": {"S 3p": 41, "Ni 3d": 40, "Ag 4d": 10, "Sb 5p": 2, "Sb 5s": 2, "the rest": 4}, "shares_within_0.3_eV_of_the_conduction_band_bottom_percent": {"Ni 3d": 40, "S 3p": 35, "Sb 5p": 11, "Ag 4d": 3, "the rest": 11}, "shares_of_the_highest_filled_state_percent": {"S 3p": 49, "Ni 3d": 33, "Ag 4d": 14, "Sb 5p": 1, "the rest": 3}, "shares_of_the_lowest_empty_state_percent": {"Ni 3d": 42, "S 3p": 26, "Sb 5p": 15, "Ag 4d": 2, "the rest": 15}}, "ground_state": {"method": "r²SCAN", "program": "our DFT code", "energy_above_hull_meV_per_atom": 33, "magnetic_order": "none"}, "notes_on_the_results": {"notes": ["Part of Sb 5p lies far down, among the s bands, which pull its lower mark down to −11.7 eV, and can pull its centre too, which comes out at −4.34 eV, so neither is given as a value."]}, "run_times": {"this_property": ["Our DFT code, r²SCAN single point with density of states (24 atoms, 72 k-points, 385-point k-mesh for the density of states): 2.0 min on 16 vCPUs (AMD EPYC)."]}}